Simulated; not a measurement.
{"formula": "Zn2SnO4", "space_group": "Cmmm", "property": "point defect", "of": {"defect": "Al on Sn's site"}, "method": {"name": "r²SCAN supercell at one k-point, searched from several starting structures in PBEsol, relaxed in VASP, given its energies by single points in our DFT code, corrected for its size, and set against HSE06's band edges", "program": "VASP 6.6.1 for the supercells' structures, with our DFT code for their energies, our DFT code for the band edges and the permittivity, and pydefect 0.10.1 for the correction", "known_error": "Twenty-four acceptors' levels were 0.26 eV from measured ones on average, and mostly too deep; formation energies were 0.5 eV off for Schottky and Frenkel pairs, nearly all in halides, and a like calculation of neutral oxygen vacancies was 0.8 eV off. All those tests but the oxygen vacancies' had VASP's energies for the supercells, and not our DFT code's. The cells weren't relaxed again in our DFT code, which would usually change the energies only slightly."}, "notes": ["Charges from +1 to −1 were calculated, in a supercell of 63 atoms whose images lie 9.5 Å apart. There, at one mean-value k-point, away from Γ, VASP relaxed nine defect structures with PBEsol, and then, with r²SCAN, the best at each charge that the defect held. A relaxation stops, often at its first step in the second functional, once it is predicted to gain under 4 meV more in the first or 8 meV in the second, and that gain is counted. One that runs out of steps may have up to 50 meV left. The size correction (after Kumagai and Oba) uses a static permittivity of 9 to 41 by axis.", "The remaining notes are on the crystal's structure and ground state.", "The gap of an oxide of Zn, Cd, In or tetravalent Sn in r²SCAN is often half the real one."], "caution": "Some of these results are doubtful; see the notes after them.", "structure": {"cell": {"a": 5.701, "b": 8.912, "c": 3.222}, "sites": [["Zn", "4i", 0, 0.163, 0], ["Sn", "2c", 0.5, 0, 0.5], ["O", "4g", 0.2533, 0, 0], ["O", "4j", 0, 0.2759, 0.5]], "relaxed_in": "r²SCAN", "starting_structure": "a guess, made by putting other elements into another crystal's structure, and relaxing or resizing it with learned potentials"}, "values": {"host_band_gap_eV": 2.48, "stable_charges": null, "transition_levels": [{"charges": "0/-1", "above_valence_band_eV": 1.11, "below_conduction_band_eV": 1.37}], "formation_energy_with_fermi_level_at_valence_band_top_eV": {"+1": null, "0": 1.99, "-1": 3.1}, "formation_energy_with_fermi_level_in_mid_gap_eV": 1.86, "growth_for_these_energies": {"favours_the_defect": "most", "chemical_potentials_from_elements_at_0_K_eV": {"Al": -6.85, "Sn": -3.41}, "in_equilibrium_with": ["the phases into which the crystal would decompose, in its place", "O₂ gas at 1000 K and 1 bar", "solid SnO₂ from the Materials Project", "solid ZnO from the Materials Project", "solid ZnAl₂O₄ from the Materials Project"]}, "unpaired_electrons": {"0": 1, "-1": 0}}, "ground_state": {"method": "r²SCAN", "program": "our DFT code", "energy_above_hull_meV_per_atom": 51, "magnetic_order": "none"}, "notes_on_the_results": {"notes": ["Aligned by the mean electrostatic potential, HSE06's valence-band top lies 0.89 eV below r²SCAN's, and its conduction-band bottom 0.27 eV above r²SCAN's, whose gap is 1.33 eV with the supercell's settings. These values leave out spin–orbit coupling, which hardly changes the ground state's gap. Unless it is said below, a deep level stays put while those edges move, so its depth changes by that edge's shift.", "The formation energies and levels are from single points in our DFT code with r²SCAN, at the same k-point, on the structures that VASP relaxed: the perfect cell's and the defect's at charges of +1, 0 and −1, and also as the trapped hole distorts it. The elements' energies are our DFT code's too, as the chemical potentials are. The structures, the spins, the orbitals that decide which states count and the relaxation that follows a capture are VASP's. So are r²SCAN's own gap and band edges above.", "It isn't known whether the defect can turn positive.", "At a charge of −1, it has 6 O at 1.84 to 2.05 Å, where Sn had 6 O at 2.00 to 2.14 Å. At a charge of 0, with one unpaired electron and 66% of the atoms' spin on six O, it has 6 O at 1.87 to 2.03 Å, where Sn had 6 O at 2.00 to 2.14 Å.", "At a charge of +1 it or the atoms near it can rearrange, but the best such structure that was found didn't come out stable: it has 6 O at 1.77 to 2.05 Å, where Sn had 6 O at 2.00 to 2.14 Å, and lies 0.3 Å off the site, and one Zn atom has moved 0.7 Å away from the defect's site, and two O have formed a bond of 1.56 Å.", "These energies put the crystal 51 meV per atom above its competing phases of other formulas, so it is taken as level with them, which narrows the chemical potentials' range or fixes them.", "The following capture's numbers are only for information, and aren't settled, since its level may in truth be shallow. At a charge of 0 the defect can capture an electron from the conduction-band bottom, which frees 1.37 eV. The atoms then move, by 0.9 amu^½ Å in mass-weighted distance, and give 0.37 eV to phonons, so the emission peaks at 1.00 eV. Of that relaxation, 0.30 eV is the correction for the cell's size, mostly for the ions' polarisation beyond it. The motion and its forces are only those within the cell. They relax too little within the cell for the phonons' energy to be told from noise, but by a classical estimate the band is 0.33 eV wide at half its height at 300 K. As it came, that energy is 47 meV, for a Huang–Rhys factor of 7.9, which is only for information. The two states' parabolas cross 0.67 eV up, which is the classical barrier to capture without light. Any error in HSE06's gap passes into these energies.", "O₂ is taken as no richer than at 1000 K and 1 bar, and all else is at 0 K. No growth is in equilibrium with so unstable a crystal. Its own atoms' chemical potentials are on average 0.05 eV higher than those that are used, and one element's may be many times that, which would shift the formation energies, but not the levels.", "The depth of the level (0/−1) is nearly all the valence-band top's move to HSE06's and the size correction, so it may in truth be shallow. Only the nearest neighbours are listed, so longer bonds may be left out. HSE06 often makes so wide a gap too narrow, by a few tenths of an eV or, in the widest, by over 2 eV, so levels may lie further from one edge or both than is given, and one just inside the true gap may be missed. The edges' error also passes into the formation energies of charged states, and of those with a shallow or localised carrier.", "With two or more holes, this defect may have a lower structure than the search found, since two O atoms can then bond, and not every pair was tried. So the values that this is likeliest to change aren't given, and the others are for the structures that were found.", "The remaining notes are on the crystal's structure and ground state.", "Another structure of this formula, one from the Materials Project in space group Imma, lies 32 meV per atom below the crystal."]}, "run_times": {"this_property": ["Our DFT code, r²SCAN single point (7 atoms, 120 k-points): 4 s on 4 vCPUs (AMD EPYC).", "Our DFT code, HSE06 single point with band energies (7 atoms, 225 k-points, bands at 3 k-points): 39 s on 16 vCPUs (AMD EPYC).", "Our DFT code, r²SCAN single point with band energies (7 atoms, 250 k-points, bands at 4 k-points): 6 s on 4 vCPUs (AMD EPYC).", "Our DFT code, r²SCAN DFPT Γ-point phonons, permittivity and Born charges with their ground state (7 atoms, 288 k-points, further k-points of its own for the field's response): 37 s on 16 vCPUs (AMD EPYC).", "pydefect, finite-size charge corrections, 16 runs: 2 to 4 s each on 4 vCPUs (AMD EPYC), summing to 48 s.", "Our DFT code, r²SCAN single point, 5 runs (63 atoms, 1 k-point): from 12 s to 38 s (charged cell) on 4 vCPUs (Intel Xeon), summing to 1.9 min.", "Our DFT code, r²SCAN single point with band energies (7 atoms, 250 k-points, bands at 19 k-points): 5 s on 4 vCPUs (Intel Xeon).", "Its runs, timed or not, include those on the perfect crystal, and any on an element, but not those behind its hull of competing phases."]}}